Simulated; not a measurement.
{"formula": "MgMn2FeC", "space_group": "P4/mmm", "property": "altermagnetism and spin splitting", "method": {"name": "r²SCAN", "program": "dft", "known_error": "Its classing of a given order agreed with a second analysis for all 137 antiferromagnets in our tests, so it is as sure as the calculated order and structure."}, "notes": ["The remaining notes are on the crystal's structure and ground state.", "r²SCAN puts the magnetic metals Cr, Fe and Co too low in energy beside many of their compounds, so one that has been made can seem unstable, most of all where that element is among its competing phases.", "A non-collinear magnetic order, of which none was calculated, may be lower.", "r²SCAN can give a metal moments that are too large, or that the real one lacks, and can choose the wrong order.", "r²SCAN's large moments on Mn made several metals' volumes over 5% too large in our tests."], "caution": "The crystal's structure or ground state is in some doubt; see the notes after the results.", "values": {"is_altermagnet": false, "largest_spin_moment_within_a_sphere_μB": 3.0}, "structure": {"cell": {"a": 4.051, "c": 3.861}, "sites": [["Mg", "1a", 0, 0, 0], ["Mn", "2e", 0, 0.5, 0.5], ["Fe", "1c", 0.5, 0.5, 0], ["C", "1d", 0.5, 0.5, 0.5]], "relaxed_in": "r²SCAN", "starting_structure": "a calculated one from the Alexandria database"}, "ground_state": {"method": "r²SCAN", "program": "dft", "energy_above_hull_meV_per_atom": 53, "magnetic_order": "antiferromagnetic"}, "notes_on_the_results": {"notes": ["In the calculated order, spins are opposed in 1/4 of the Fe–Mn pairs at 2.80 Å and in 1/4 of the Mn–Mn pairs at 2.86 Å. The real crystal's pattern can be another.", "It isn't an altermagnet, since a translation takes one spin's atoms to the other's, which makes the two spins' bands the same at every k-point. None of the orders that were searched is one.", "The remaining notes are on the crystal's structure and ground state.", "In its magnetic order, a distortion strains the crystal by up to 0.9% and shifts atoms by up to 0.05 Å, which is averaged out in the structure that is given."]}}